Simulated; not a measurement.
{"formula": "MnAuSb", "space_group": "F-43m", "property": "dilute substitutional solute", "of": {"solute": "Al"}, "method": {"name": "r²SCAN supercell, relaxed in a fixed cell and corrected for its strain", "program": "dft", "known_error": "In pure non-magnetic metals, plain r²SCAN missed 22 measured heats of solution by 0.13 eV on average and up to 0.5, 32 changes of volume by 0.6 Å³ and up to 3.8, with transition metals' the worst, and 18 bindings with a vacancy by 0.07 eV and up to 0.2, and all three heats at saturation were 0.3 to 0.7 eV too high; no compound was checked; no magnet was checked in this functional."}, "notes": ["One atom of Al took the place of one of Sb or Mn or Au in an antiferromagnetic supercell of 60 atoms that repeats every 12.0 Å, and the atoms were relaxed in the fixed cell. Each of three unlike sites was calculated.", "The values leave out spin–orbit coupling.", "The remaining notes are on the crystal's structure and ground state.", "r²SCAN can give a metal moments that are too large, or that the real one lacks, and can choose the wrong order.", "r²SCAN's large moments on Mn made several metals' volumes over 5% too large in our tests."], "caution": "The crystal's structure or ground state is in some doubt; see the notes after the results.", "structure": {"cell": {"a": 6.415}, "sites": [["Mn", "4a", 0, 0, 0], ["Au", "4c", 0.25, 0.25, 0.25], ["Sb", "4b", 0.5, 0.5, 0.5]], "relaxed_in": "r²SCAN", "starting_structure": "a measured one from the Crystallography Open Database"}, "values": {"replaces": "Sb", "heat_of_solution_from_its_element_eV": -0.61, "chemical_potential_of_the_replaced_atom_for_that_heat_from_its_element_eV": 0.0, "heat_of_solution_at_saturation_eV": 0.0, "change_of_volume_Å3_per_solute_atom": -8.3}, "ground_state": {"method": "r²SCAN", "program": "dft", "energy_above_hull_meV_per_atom": 35, "magnetic_order": "antiferromagnetic"}, "notes_on_the_results": {"notes": ["Its heat of solution on Sb is −0.61 eV, counted from fcc Al (space group Fm-3m), so dissolving it gives off heat. By these energies the host lies above a mixture of other phases, and so can't grow in equilibrium. The conditions that those would set stand in for its growth, with a chemical potential, counted from the element at 0 K, of 0.00 eV for Sb. The heat would be 0.23 eV on Mn and 1.62 eV on Au. At saturation the heat on Sb is 0.00 eV, with chemical potentials, counted from the elements at 0 K, of −0.61 eV for Al and 0.00 eV for Sb, in equilibrium with elemental Sb, solid Mn₂Au₃ from Alexandria, solid MnSb from the Materials Project and solid AuAl₂ from the Materials Project. That heat depends on how stable solid Mn₂Au₃ really is, for which only a predicted structure was used. With little or no cost even then, it may dissolve far beyond the dilute limit, or form a compound that isn't listed. The host lies 35 meV per atom above its competing phases of other formulas, and is taken as level with them for the chemical potentials, which is a convention: setting them by the host and some of those phases could move a heat by many times that much.", "With the Al on Sb, relaxing moves the nearest atoms: 4 Au by 0.16 Å inwards; 6 Mn by 0.07 Å inwards. The Al stays on the site, and as nearest neighbours has 4 Au at 2.61 Å and 6 Mn at 3.12 to 3.17 Å. By the cell's stress and the host's bulk modulus, each atom of Al would shrink the crystal by 8.3 Å³, or 38% of a mean atom's volume. The Al has next to no moment.", "On Mn the Al would change the volume by +2.3 Å³, and has 4 Au at 2.67 Å and 6 Sb at 3.27 Å. On Au it would change the volume by +2.3 Å³, and has 4 Sb at 2.70 Å and 4 Mn at 2.84 Å.", "No site between the atoms was calculated. Each cell was relaxed again after the Al had been pushed 0.3 Å off its place, so that no symmetry could hold it. That gained no more than 0.02 eV. A lower form may still have been missed. Zero-point motion and the entropy of vibrations are left out.", "The remaining notes are on the crystal's structure and ground state.", "In its magnetic order, a distortion strains the crystal by up to 0.9%, which is averaged out in the structure that is given."]}, "run_times": {"this_property": ["Choice of a supercell: 2 s on 16 vCPUs (AMD EPYC).", "r²SCAN single point, 6 runs (spin-polarised): from 78 s (12 atoms, 480 k-points) to 7.9 min (60 atoms, 96 k-points) on 16 vCPUs (AMD EPYC), summing to 20 min.", "r²SCAN relaxation in a fixed cell, 9 runs (60 atoms, 3×3×3 k-mesh, spin-polarised): from 99 s (3 steps) to 10 min (6 steps) on 16 vCPUs, summing to 44 min.", "Together these used 17 vCPU-hours.", "Its runs, timed or not, include those on the perfect crystal, but not any shared ones behind its elements' energies and its competing phases."]}}